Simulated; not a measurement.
{"formula": "MgNiRuSn", "space_group": "F-43m", "property": "Mössbauer parameters", "of": {"nucleus": "99Ru"}, "method": {"name": "r²SCAN", "program": "dft", "known_error": "In our tests its isomer shifts missed 11 measured ones by 0.06 mm/s on average, of a range of 1.9."}, "notes": ["The parameters are for atoms at rest. Velocities are for the γ ray of 89.4 keV.", "The isomer shift is against Ru metal, from the density at the nucleus by a straight line that is fitted to the measured shifts of 11 sites. Four of those are complex ions, which we calculated in salts of our own choice.", "The values leave out spin–orbit coupling."], "structure": {"cell": {"a": 6.203}, "sites": [["Mg", "4a", 0, 0, 0], ["Ni", "4c", 0.25, 0.25, 0.25], ["Ru", "4d", 0.75, 0.75, 0.75], ["Sn", "4b", 0.5, 0.5, 0.5]], "relaxed_in": "r²SCAN", "starting_structure": "a calculated one from the Open Quantum Materials Database"}, "values": {"sites": {"Ru": {"isomer_shift_mm_per_s": -0.61, "quadrupole_coupling_mm_per_s": 0}}}, "ground_state": {"method": "r²SCAN", "program": "dft", "energy_above_hull_meV_per_atom": 44, "magnetic_order": "none"}, "notes_on_the_results": {"notes": ["By Löwdin's projections, Ru's d orbitals hold 7.94 electrons. These counts move charge from anions to cations, so they compare only between sites with like neighbours, and to about 0.03 electron."]}, "run_times": {"this_property": ["r²SCAN single point with electric field gradients, 2 runs (4 atoms): 19 s (19×19×19 k-mesh) and 38 s (26×26×26 k-mesh) on 4 vCPUs (AMD EPYC).", "r²SCAN single point (4 atoms, 15×15×15 k-mesh): 14 s on 4 vCPUs (AMD EPYC).", "Together these used 4.7 vCPU-minutes."]}}